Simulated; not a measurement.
{"series": "On β-PbF₂(111), one Pb atom takes one Cl after another", "what_changes": "their number", "about": "These values are gathered from the members' own records, and the series may have further members that aren't given here. A pair of members is compared in the methods that have both. The methods disagree on it if two put it in opposite orders, each by more than any stated margin, and it's otherwise too close to tell if one is within that margin. Signs are counted likewise. A percentage is null where the mean size is within the margin. Agreement between methods doesn't show that they're right.", "quantities": [{"quantity": "the energy to take up the last ligand from its acid, in eV", "methods_and_checks": ["A model of a step in thermal atomic layer etching. Materials and reagents are varied systematically, so this pair needn't be a known or workable etch. Each value is the energy of its equation's right side less the left, so a large positive one is a very unfavourable step. What isn't in square brackets is a gas. Each gas is the one written molecule, though some would condense or form dimers, as those of Al and Ga do strongly. Plane-wave PAW DFT, with no zero-point terms. Learned potentials proposed the structures, r²SCAN+rVV10 converged them, and any other method is a single point on those. RPBE has no dispersion term, so can put a state that dispersion binds, as it does a large adsorbed molecule, far too high. This sort missed our check against the temperatures at which chlorosilanes and TiCl₄ begin to etch fluoride powders, which tests only an order. Over 17 cases, the energy of an atom's whole removal from one flat face in r²SCAN+rVV10 put 28 of 38 like pairs (74%) in the measured order, where the mark was 75% and chance gives 50%. Those cases rest on seven slabs, and no other ligand or sort of surface was tested. With two or more ligands on the atom, one search alone can miss a far lower form. "], "members": [{"member": "1", "note": "[surface] + HCl → [Pb with 1 Cl] + HF. With 1 Cl, 1 of the surface's own F has gone to a new site, and that state's energy includes this, on which the methods can differ much. With a first anionic ligand this site rebuilds locally, which in three cases gained only 0.1 to 0.2 eV in r²SCAN+rVV10. The other methods probably differ mostly over that, and not over the exchange. The vacancy rebuilds likewise. The whole face can rebuild to a lower form. Its own record lists a doubt.", "r²SCAN+rVV10": -0.44, "HSE06-D3(BJ)": -0.26, "rev-vdW-DF2": 0.1, "RPBE": 0.78, "ωB97M-V": -0.42}, {"member": "2", "note": "[Pb with 1 Cl] + HCl → [Pb with 2 Cl] + HF. With 1 Cl, 1 of the surface's own F has gone to a new site, and that state's energy includes this, on which the methods can differ much. With 2 Cl, 1 of the surface's own F has gone to a new site, and that state's energy includes this, on which the methods can differ much. With a first anionic ligand this site rebuilds locally, which in three cases gained only 0.1 to 0.2 eV in r²SCAN+rVV10. The other methods probably differ mostly over that, and not over the exchange. The vacancy rebuilds likewise. The whole face can rebuild to a lower form. Its own record lists a doubt.", "r²SCAN+rVV10": -0.29, "HSE06-D3(BJ)": -0.49, "rev-vdW-DF2": -0.3, "RPBE": -0.26, "ωB97M-V": -0.31}], "agreement": {"margin": 0.03, "all methods but RPBE": {"on_each_member's_sign": {"agree": 1, "disagree": 1}, "on_each_pair's_order": {"agree": 0, "disagree": 1}}, "all methods": {"on_each_member's_sign": {"agree": 1, "disagree": 1}, "on_each_pair's_order": {"agree": 0, "disagree": 1}}, "HSE06-D3(BJ) against r²SCAN+rVV10": {"on_each_member's_sign": {"agree": 2, "disagree": 0}, "on_each_pair's_order": {"agree": 0, "disagree": 1}, "mean_difference": -0.01, "mean_absolute_difference_as_percent_of_the_mean_size": 52.1, "mean_absolute_difference_in_changes_between_members_as_percent_of_their_mean_size": 253.3}, "rev-vdW-DF2 against r²SCAN+rVV10": {"on_each_member's_sign": {"agree": 1, "disagree": 1}, "on_each_pair's_order": {"agree": 0, "disagree": 1}, "mean_difference": 0.265, "mean_absolute_difference_as_percent_of_the_mean_size": 75.3, "mean_absolute_difference_in_changes_between_members_as_percent_of_their_mean_size": 366.7}, "ωB97M-V against r²SCAN+rVV10": {"on_each_member's_sign": {"agree": 2, "disagree": 0}, "on_each_pair's_order": {"agree": 1, "disagree": 0}, "mean_difference": 0.0, "mean_absolute_difference_as_percent_of_the_mean_size": 5.5, "mean_absolute_difference_in_changes_between_members_as_percent_of_their_mean_size": 26.7}, "RPBE against r²SCAN+rVV10": {"on_each_member's_sign": {"agree": 1, "disagree": 1}, "on_each_pair's_order": {"agree": 0, "disagree": 1}, "mean_difference": 0.625, "mean_absolute_difference_as_percent_of_the_mean_size": 171.2, "mean_absolute_difference_in_changes_between_members_as_percent_of_their_mean_size": 793.3}}}, {"quantity": "the energy for the atom to leave with its ligands, in eV", "methods_and_checks": ["A model of a step in thermal atomic layer etching. Materials and reagents are varied systematically, so this pair needn't be a known or workable etch. Each value is the energy of its equation's right side less the left, so a large positive one is a very unfavourable step. What isn't in square brackets is a gas. Each gas is the one written molecule, though some would condense or form dimers, as those of Al and Ga do strongly. Plane-wave PAW DFT, with no zero-point terms. Learned potentials proposed the structures, r²SCAN+rVV10 converged them, and any other method is a single point on those. RPBE has no dispersion term, so can put a state that dispersion binds, as it does a large adsorbed molecule, far too high. This sort missed our check against the temperatures at which chlorosilanes and TiCl₄ begin to etch fluoride powders, which tests only an order. Over 17 cases, the energy of an atom's whole removal from one flat face in r²SCAN+rVV10 put 28 of 38 like pairs (74%) in the measured order, where the mark was 75% and chance gives 50%. Those cases rest on seven slabs, and no other ligand or sort of surface was tested. With two or more ligands on the atom, one search alone can miss a far lower form. "], "members": [{"member": "1", "note": "[Pb with 1 Cl] → [vacancy] + PbFCl. With 1 Cl, 1 of the surface's own F has gone to a new site, and that state's energy includes this, on which the methods can differ much. With a first anionic ligand this site rebuilds locally, which in three cases gained only 0.1 to 0.2 eV in r²SCAN+rVV10. The other methods probably differ mostly over that, and not over the exchange. The vacancy rebuilds likewise. The whole face can rebuild to a lower form. Its own record lists a doubt.", "r²SCAN+rVV10": 2.9, "HSE06-D3(BJ)": 2.98, "rev-vdW-DF2": 2.85, "RPBE": 1.8, "ωB97M-V": 2.92}, {"member": "2", "note": "[Pb with 2 Cl] → [vacancy] + PbCl₂. With 2 Cl, 1 of the surface's own F has gone to a new site, and that state's energy includes this, on which the methods can differ much. With a first anionic ligand this site rebuilds locally, which in three cases gained only 0.1 to 0.2 eV in r²SCAN+rVV10. The other methods probably differ mostly over that, and not over the exchange. The vacancy rebuilds likewise. The whole face can rebuild to a lower form. Its own record lists a doubt.", "r²SCAN+rVV10": 2.75, "HSE06-D3(BJ)": 2.93, "rev-vdW-DF2": 2.74, "RPBE": 1.67, "ωB97M-V": 2.78}], "agreement": {"margin": 0.03, "all methods but RPBE": {"on_each_member's_sign": {"agree": 2, "disagree": 0}, "on_each_pair's_order": {"agree": 1, "disagree": 0}}, "all methods": {"on_each_member's_sign": {"agree": 2, "disagree": 0}, "on_each_pair's_order": {"agree": 1, "disagree": 0}}, "HSE06-D3(BJ) against r²SCAN+rVV10": {"on_each_member's_sign": {"agree": 2, "disagree": 0}, "on_each_pair's_order": {"agree": 1, "disagree": 0}, "mean_difference": 0.13, "mean_absolute_difference_as_percent_of_the_mean_size": 4.6, "mean_absolute_difference_in_changes_between_members_as_percent_of_their_mean_size": 66.7}, "rev-vdW-DF2 against r²SCAN+rVV10": {"on_each_member's_sign": {"agree": 2, "disagree": 0}, "on_each_pair's_order": {"agree": 1, "disagree": 0}, "mean_difference": -0.03, "mean_absolute_difference_as_percent_of_the_mean_size": 1.1, "mean_absolute_difference_in_changes_between_members_as_percent_of_their_mean_size": 26.7}, "ωB97M-V against r²SCAN+rVV10": {"on_each_member's_sign": {"agree": 2, "disagree": 0}, "on_each_pair's_order": {"agree": 1, "disagree": 0}, "mean_difference": 0.025, "mean_absolute_difference_as_percent_of_the_mean_size": 0.9, "mean_absolute_difference_in_changes_between_members_as_percent_of_their_mean_size": 6.7}, "RPBE against r²SCAN+rVV10": {"on_each_member's_sign": {"agree": 2, "disagree": 0}, "on_each_pair's_order": {"agree": 1, "disagree": 0}, "mean_difference": -1.09, "mean_absolute_difference_as_percent_of_the_mean_size": 38.6, "mean_absolute_difference_in_changes_between_members_as_percent_of_their_mean_size": 13.3}}}, {"quantity": "the energy of the whole removal from this site, in eV", "methods_and_checks": ["A model of a step in thermal atomic layer etching. Materials and reagents are varied systematically, so this pair needn't be a known or workable etch. Each value is the energy of its equation's right side less the left, so a large positive one is a very unfavourable step. What isn't in square brackets is a gas. Each gas is the one written molecule, though some would condense or form dimers, as those of Al and Ga do strongly. Plane-wave PAW DFT, with no zero-point terms. Learned potentials proposed the structures, r²SCAN+rVV10 converged them, and any other method is a single point on those. RPBE has no dispersion term, so can put a state that dispersion binds, as it does a large adsorbed molecule, far too high. This sort missed our check against the temperatures at which chlorosilanes and TiCl₄ begin to etch fluoride powders, which tests only an order. Over 17 cases, the energy of an atom's whole removal from one flat face in r²SCAN+rVV10 put 28 of 38 like pairs (74%) in the measured order, where the mark was 75% and chance gives 50%. Those cases rest on seven slabs, and no other ligand or sort of surface was tested. With two or more ligands on the atom, one search alone can miss a far lower form. "], "members": [{"member": "1", "note": "[surface] + HCl → [vacancy] + PbFCl + HF. With a first anionic ligand this site rebuilds locally, which in three cases gained only 0.1 to 0.2 eV in r²SCAN+rVV10. The other methods probably differ mostly over that, and not over the exchange. The vacancy rebuilds likewise. The whole face can rebuild to a lower form. Its own record lists a doubt.", "r²SCAN+rVV10": 2.45, "HSE06-D3(BJ)": 2.73, "rev-vdW-DF2": 2.95, "RPBE": 2.57, "ωB97M-V": 2.5}, {"member": "2", "note": "[surface] + 2 HCl → [vacancy] + PbCl₂ + 2 HF. With a first anionic ligand this site rebuilds locally, which in three cases gained only 0.1 to 0.2 eV in r²SCAN+rVV10. The other methods probably differ mostly over that, and not over the exchange. The vacancy rebuilds likewise. The whole face can rebuild to a lower form. Its own record lists a doubt.", "r²SCAN+rVV10": 2.02, "HSE06-D3(BJ)": 2.19, "rev-vdW-DF2": 2.54, "RPBE": 2.18, "ωB97M-V": 2.05}], "agreement": {"margin": 0.03, "all methods but RPBE": {"on_each_member's_sign": {"agree": 2, "disagree": 0}, "on_each_pair's_order": {"agree": 1, "disagree": 0}}, "all methods": {"on_each_member's_sign": {"agree": 2, "disagree": 0}, "on_each_pair's_order": {"agree": 1, "disagree": 0}}, "HSE06-D3(BJ) against r²SCAN+rVV10": {"on_each_member's_sign": {"agree": 2, "disagree": 0}, "on_each_pair's_order": {"agree": 1, "disagree": 0}, "mean_difference": 0.225, "mean_absolute_difference_as_percent_of_the_mean_size": 10.1, "mean_absolute_difference_in_changes_between_members_as_percent_of_their_mean_size": 25.6}, "rev-vdW-DF2 against r²SCAN+rVV10": {"on_each_member's_sign": {"agree": 2, "disagree": 0}, "on_each_pair's_order": {"agree": 1, "disagree": 0}, "mean_difference": 0.51, "mean_absolute_difference_as_percent_of_the_mean_size": 22.8, "mean_absolute_difference_in_changes_between_members_as_percent_of_their_mean_size": 4.7}, "ωB97M-V against r²SCAN+rVV10": {"on_each_member's_sign": {"agree": 2, "disagree": 0}, "on_each_pair's_order": {"agree": 1, "disagree": 0}, "mean_difference": 0.04, "mean_absolute_difference_as_percent_of_the_mean_size": 1.8, "mean_absolute_difference_in_changes_between_members_as_percent_of_their_mean_size": 4.7}, "RPBE against r²SCAN+rVV10": {"on_each_member's_sign": {"agree": 2, "disagree": 0}, "on_each_pair's_order": {"agree": 1, "disagree": 0}, "mean_difference": 0.14, "mean_absolute_difference_as_percent_of_the_mean_size": 6.3, "mean_absolute_difference_in_changes_between_members_as_percent_of_their_mean_size": 9.3}}}, {"quantity": "the energy of the whole removal from the bulk crystal, in eV", "methods_and_checks": ["A model of a step in thermal atomic layer etching. Materials and reagents are varied systematically, so this pair needn't be a known or workable etch. Each value is the energy of its equation's right side less the left, so a large positive one is a very unfavourable step. What isn't in square brackets is a gas. Each gas is the one written molecule, though some would condense or form dimers, as those of Al and Ga do strongly. Plane-wave PAW DFT, with no zero-point terms. Learned potentials proposed the structures, r²SCAN+rVV10 converged them, and any other method is a single point on those. RPBE has no dispersion term, so can put a state that dispersion binds, as it does a large adsorbed molecule, far too high. This sort missed our check against the temperatures at which chlorosilanes and TiCl₄ begin to etch fluoride powders, which tests only an order. Over 17 cases, the energy of an atom's whole removal from one flat face in r²SCAN+rVV10 put 28 of 38 like pairs (74%) in the measured order, where the mark was 75% and chance gives 50%. Those cases rest on seven slabs, and no other ligand or sort of surface was tested. With two or more ligands on the atom, one search alone can miss a far lower form. "], "members": [{"member": "1", "note": "[Pb's share of the crystal] + HCl → PbFCl + HF. Its own record lists a doubt.", "r²SCAN+rVV10": 2.19, "HSE06-D3(BJ)": 1.99, "rev-vdW-DF2": 1.92, "RPBE": 1.04, "ωB97M-V": 2.12}, {"member": "2", "note": "[Pb's share of the crystal] + 2 HCl → PbCl₂ + 2 HF. Its own record lists a doubt.", "r²SCAN+rVV10": 1.75, "HSE06-D3(BJ)": 1.45, "rev-vdW-DF2": 1.51, "RPBE": 0.65, "ωB97M-V": 1.68}], "agreement": {"margin": 0.03, "all methods but RPBE": {"on_each_member's_sign": {"agree": 2, "disagree": 0}, "on_each_pair's_order": {"agree": 1, "disagree": 0}}, "all methods": {"on_each_member's_sign": {"agree": 2, "disagree": 0}, "on_each_pair's_order": {"agree": 1, "disagree": 0}}, "HSE06-D3(BJ) against r²SCAN+rVV10": {"on_each_member's_sign": {"agree": 2, "disagree": 0}, "on_each_pair's_order": {"agree": 1, "disagree": 0}, "mean_difference": -0.25, "mean_absolute_difference_as_percent_of_the_mean_size": 12.7, "mean_absolute_difference_in_changes_between_members_as_percent_of_their_mean_size": 22.7}, "rev-vdW-DF2 against r²SCAN+rVV10": {"on_each_member's_sign": {"agree": 2, "disagree": 0}, "on_each_pair's_order": {"agree": 1, "disagree": 0}, "mean_difference": -0.255, "mean_absolute_difference_as_percent_of_the_mean_size": 12.9, "mean_absolute_difference_in_changes_between_members_as_percent_of_their_mean_size": 6.8}, "ωB97M-V against r²SCAN+rVV10": {"on_each_member's_sign": {"agree": 2, "disagree": 0}, "on_each_pair's_order": {"agree": 1, "disagree": 0}, "mean_difference": -0.07, "mean_absolute_difference_as_percent_of_the_mean_size": 3.6, "mean_absolute_difference_in_changes_between_members_as_percent_of_their_mean_size": 0.0}, "RPBE against r²SCAN+rVV10": {"on_each_member's_sign": {"agree": 2, "disagree": 0}, "on_each_pair's_order": {"agree": 1, "disagree": 0}, "mean_difference": -1.12, "mean_absolute_difference_as_percent_of_the_mean_size": 57.1, "mean_absolute_difference_in_changes_between_members_as_percent_of_their_mean_size": 11.4}}}, {"quantity": "the energy to take up the last ligand from another reagent, in eV", "methods_and_checks": ["A model of a step in thermal atomic layer etching. Materials and reagents are varied systematically, so this pair needn't be a known or workable etch. Each value is the energy of its equation's right side less the left, so a large positive one is a very unfavourable step. What isn't in square brackets is a gas. Each gas is the one written molecule, though some would condense or form dimers, as those of Al and Ga do strongly. Plane-wave PAW DFT, with no zero-point terms. Learned potentials proposed the structures, r²SCAN+rVV10 converged them, and any other method is a single point on those. RPBE has no dispersion term, so can put a state that dispersion binds, as it does a large adsorbed molecule, far too high. This sort missed our check against the temperatures at which chlorosilanes and TiCl₄ begin to etch fluoride powders, which tests only an order. Over 17 cases, the energy of an atom's whole removal from one flat face in r²SCAN+rVV10 put 28 of 38 like pairs (74%) in the measured order, where the mark was 75% and chance gives 50%. Those cases rest on seven slabs, and no other ligand or sort of surface was tested. With two or more ligands on the atom, one search alone can miss a far lower form. "], "members": [{"member": "1", "note": "[surface] + SiCl₄ → [Pb with 1 Cl] + SiFCl₃. With 1 Cl, 1 of the surface's own F has gone to a new site, and that state's energy includes this, on which the methods can differ much. With a first anionic ligand this site rebuilds locally, which in three cases gained only 0.1 to 0.2 eV in r²SCAN+rVV10. The other methods probably differ mostly over that, and not over the exchange. The vacancy rebuilds likewise. The whole face can rebuild to a lower form. Its own record lists a doubt.", "r²SCAN+rVV10": -0.98, "HSE06-D3(BJ)": -0.69, "rev-vdW-DF2": -0.38, "RPBE": 0.31, "ωB97M-V": -0.94}, {"member": "2", "note": "[Pb with 1 Cl] + SiCl₄ → [Pb with 2 Cl] + SiFCl₃. With 1 Cl, 1 of the surface's own F has gone to a new site, and that state's energy includes this, on which the methods can differ much. With 2 Cl, 1 of the surface's own F has gone to a new site, and that state's energy includes this, on which the methods can differ much. With a first anionic ligand this site rebuilds locally, which in three cases gained only 0.1 to 0.2 eV in r²SCAN+rVV10. The other methods probably differ mostly over that, and not over the exchange. The vacancy rebuilds likewise. The whole face can rebuild to a lower form. Its own record lists a doubt.", "r²SCAN+rVV10": -0.83, "HSE06-D3(BJ)": -0.92, "rev-vdW-DF2": -0.78, "RPBE": -0.72, "ωB97M-V": -0.83}], "agreement": {"margin": 0.03, "all methods but RPBE": {"on_each_member's_sign": {"agree": 2, "disagree": 0}, "on_each_pair's_order": {"agree": 0, "disagree": 1}}, "all methods": {"on_each_member's_sign": {"agree": 1, "disagree": 1}, "on_each_pair's_order": {"agree": 0, "disagree": 1}}, "HSE06-D3(BJ) against r²SCAN+rVV10": {"on_each_member's_sign": {"agree": 2, "disagree": 0}, "on_each_pair's_order": {"agree": 0, "disagree": 1}, "mean_difference": 0.1, "mean_absolute_difference_as_percent_of_the_mean_size": 21.0, "mean_absolute_difference_in_changes_between_members_as_percent_of_their_mean_size": 253.3}, "rev-vdW-DF2 against r²SCAN+rVV10": {"on_each_member's_sign": {"agree": 2, "disagree": 0}, "on_each_pair's_order": {"agree": 0, "disagree": 1}, "mean_difference": 0.325, "mean_absolute_difference_as_percent_of_the_mean_size": 35.9, "mean_absolute_difference_in_changes_between_members_as_percent_of_their_mean_size": 366.7}, "ωB97M-V against r²SCAN+rVV10": {"on_each_member's_sign": {"agree": 2, "disagree": 0}, "on_each_pair's_order": {"agree": 1, "disagree": 0}, "mean_difference": 0.02, "mean_absolute_difference_as_percent_of_the_mean_size": 2.2, "mean_absolute_difference_in_changes_between_members_as_percent_of_their_mean_size": 26.7}, "RPBE against r²SCAN+rVV10": {"on_each_member's_sign": {"agree": 1, "disagree": 1}, "on_each_pair's_order": {"agree": 0, "disagree": 1}, "mean_difference": 0.7, "mean_absolute_difference_as_percent_of_the_mean_size": 77.3, "mean_absolute_difference_in_changes_between_members_as_percent_of_their_mean_size": 786.7}}}, {"quantity": "the energy of the whole removal from this site by that reagent, in eV", "methods_and_checks": ["A model of a step in thermal atomic layer etching. Materials and reagents are varied systematically, so this pair needn't be a known or workable etch. Each value is the energy of its equation's right side less the left, so a large positive one is a very unfavourable step. What isn't in square brackets is a gas. Each gas is the one written molecule, though some would condense or form dimers, as those of Al and Ga do strongly. Plane-wave PAW DFT, with no zero-point terms. Learned potentials proposed the structures, r²SCAN+rVV10 converged them, and any other method is a single point on those. RPBE has no dispersion term, so can put a state that dispersion binds, as it does a large adsorbed molecule, far too high. This sort missed our check against the temperatures at which chlorosilanes and TiCl₄ begin to etch fluoride powders, which tests only an order. Over 17 cases, the energy of an atom's whole removal from one flat face in r²SCAN+rVV10 put 28 of 38 like pairs (74%) in the measured order, where the mark was 75% and chance gives 50%. Those cases rest on seven slabs, and no other ligand or sort of surface was tested. With two or more ligands on the atom, one search alone can miss a far lower form. "], "members": [{"member": "1", "note": "[surface] + SiCl₄ → [vacancy] + PbFCl + SiFCl₃. With a first anionic ligand this site rebuilds locally, which in three cases gained only 0.1 to 0.2 eV in r²SCAN+rVV10. The other methods probably differ mostly over that, and not over the exchange. The vacancy rebuilds likewise. The whole face can rebuild to a lower form. Its own record lists a doubt.", "r²SCAN+rVV10": 1.91, "HSE06-D3(BJ)": 2.29, "rev-vdW-DF2": 2.47, "RPBE": 2.11, "ωB97M-V": 1.97}, {"member": "2", "note": "[surface] + 2 SiCl₄ → [vacancy] + PbCl₂ + 2 SiFCl₃. With a first anionic ligand this site rebuilds locally, which in three cases gained only 0.1 to 0.2 eV in r²SCAN+rVV10. The other methods probably differ mostly over that, and not over the exchange. The vacancy rebuilds likewise. The whole face can rebuild to a lower form. Its own record lists a doubt.", "r²SCAN+rVV10": 0.93, "HSE06-D3(BJ)": 1.32, "rev-vdW-DF2": 1.58, "RPBE": 1.26, "ωB97M-V": 1.01}], "agreement": {"margin": 0.03, "all methods but RPBE": {"on_each_member's_sign": {"agree": 2, "disagree": 0}, "on_each_pair's_order": {"agree": 1, "disagree": 0}}, "all methods": {"on_each_member's_sign": {"agree": 2, "disagree": 0}, "on_each_pair's_order": {"agree": 1, "disagree": 0}}, "HSE06-D3(BJ) against r²SCAN+rVV10": {"on_each_member's_sign": {"agree": 2, "disagree": 0}, "on_each_pair's_order": {"agree": 1, "disagree": 0}, "mean_difference": 0.385, "mean_absolute_difference_as_percent_of_the_mean_size": 27.1, "mean_absolute_difference_in_changes_between_members_as_percent_of_their_mean_size": 1.0}, "rev-vdW-DF2 against r²SCAN+rVV10": {"on_each_member's_sign": {"agree": 2, "disagree": 0}, "on_each_pair's_order": {"agree": 1, "disagree": 0}, "mean_difference": 0.605, "mean_absolute_difference_as_percent_of_the_mean_size": 42.6, "mean_absolute_difference_in_changes_between_members_as_percent_of_their_mean_size": 9.2}, "ωB97M-V against r²SCAN+rVV10": {"on_each_member's_sign": {"agree": 2, "disagree": 0}, "on_each_pair's_order": {"agree": 1, "disagree": 0}, "mean_difference": 0.07, "mean_absolute_difference_as_percent_of_the_mean_size": 4.9, "mean_absolute_difference_in_changes_between_members_as_percent_of_their_mean_size": 2.0}, "RPBE against r²SCAN+rVV10": {"on_each_member's_sign": {"agree": 2, "disagree": 0}, "on_each_pair's_order": {"agree": 1, "disagree": 0}, "mean_difference": 0.265, "mean_absolute_difference_as_percent_of_the_mean_size": 18.7, "mean_absolute_difference_in_changes_between_members_as_percent_of_their_mean_size": 13.3}}}]}